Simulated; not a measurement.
{"series": "Ions by the loss of O from MO2Br2, in the gas", "what_changes": "the central atom, M", "about": "These values are gathered from the members' own records, and the series may have further members that aren't given here. A pair of members is compared in the methods that have both. The methods disagree on it if two put it in opposite orders, each by more than any stated margin, and it's otherwise too close to tell if one is within that margin. Signs are counted likewise. A percentage is null where the mean size is within the margin. Agreement between methods doesn't show that they're right.", "quantities": [{"quantity": "the threshold at 0 K of dissociative attachment, with the electron on what is lost, in eV", "methods_and_checks": ["A threshold is the least energy that an electron has to bring for the parts at rest, with no barrier or resonance calculated, and a negative one means that the step gives out energy. Single points in PySCF, in a triple-zeta basis with diffuse functions (quadruple zeta for CCSD(T)), on ωB97X-D3(BJ) structures, with a shared spin–orbit shift and, unless the value is vertical, zero-point energy. A member may never have been made. Each ion has the lowest form that any start reached. Other isomers weren't searched for, and may lie lower. Thresholds of attachment aren't checked against measurements."], "members": [{"member": "e⁻ + CrO2Br2 → CrOBr2 + O⁻", "note": "ωB97M-V is 1.20 eV from CCSD(T) for this value, so the main value is unsure. CCSD(T) is unsure, since its triples move it by 1.69 eV for this value. Its own record has more doubts.", "ωB97M-V": 1.95, "PBE0-D3(BJ)": 2.23, "r²SCAN-D4": 3.24, "B2GP-PLYP-D3(BJ)": 4.68, "CCSD(T)": 3.14}, {"member": "e⁻ + MoO2Br2 → MoOBr2 + O⁻", "note": "ωB97M-V is 0.51 eV from CCSD(T) for this value, so the main value is unsure. CCSD(T) is unsure, since its triples move it by 0.70 eV for this value.", "ωB97M-V": 4.24, "PBE0-D3(BJ)": 4.46, "r²SCAN-D4": 4.89, "B2GP-PLYP-D3(BJ)": 5.04, "CCSD(T)": 4.75}, {"member": "e⁻ + WO2Br2 → WOBr2 + O⁻", "note": "The singlet of WOBr2 lies too close to its triplet to be sure of its spin.", "ωB97M-V": 5.34, "PBE0-D3(BJ)": 5.5, "r²SCAN-D4": 5.81, "B2GP-PLYP-D3(BJ)": 5.94, "CCSD(T)": 5.67}, {"member": "e⁻ + RuO2Br2 → RuOBr2 + O⁻", "note": "The methods disagree on the spin of RuOBr2: the triplet is lower in r²SCAN-D4, by up to 0.03 eV. The relaxed RuOBr2 is taken as the singlet in every method. ωB97M-V is 0.62 eV from CCSD(T) for this value, so the main value is unsure. Its own record has more doubts.", "ωB97M-V": 2.05, "PBE0-D3(BJ)": 2.36, "r²SCAN-D4": 2.86, "B2GP-PLYP-D3(BJ)": 2.93, "CCSD(T)": 2.67}, {"member": "e⁻ + IrO2Br2 → IrOBr2 + O⁻", "note": "ωB97M-V is 0.36 eV from CCSD(T) for this value, so the main value is unsure. In the reference determinant of B2GP-PLYP-D3(BJ), IrO2Br2 is a mixture of spins (⟨S²⟩ is 0.98, against 0.75 for a pure doublet), which makes B2GP-PLYP-D3(BJ) less sure.", "ωB97M-V": 1.54, "PBE0-D3(BJ)": 1.83, "r²SCAN-D4": 2.24, "B2GP-PLYP-D3(BJ)": 1.8, "CCSD(T)": 1.9}, {"member": "e⁻ + SO2Br2 → SOBr2 + O⁻", "ωB97M-V": 2.46, "PBE0-D3(BJ)": 2.56, "r²SCAN-D4": 2.54, "B2GP-PLYP-D3(BJ)": 2.48, "CCSD(T)": 2.53}, {"member": "e⁻ + SeO2Br2 → SeOBr2 + O⁻", "ωB97M-V": 0.72, "PBE0-D3(BJ)": 0.84, "r²SCAN-D4": 0.86, "B2GP-PLYP-D3(BJ)": 0.82, "CCSD(T)": 0.93}, {"member": "e⁻ + TeO2Br2 → TeOBr2 + O⁻", "ωB97M-V": 0.49, "PBE0-D3(BJ)": 0.59, "r²SCAN-D4": 0.67, "B2GP-PLYP-D3(BJ)": 0.61, "CCSD(T)": 0.79}], "agreement": {"margin": 0.05, "all methods": {"on_each_member's_sign": {"agree": 8, "disagree": 0}, "on_each_pair's_order": {"agree": 25, "disagree": 3}}, "PBE0-D3(BJ) against ωB97M-V": {"on_each_member's_sign": {"agree": 8, "disagree": 0}, "on_each_pair's_order": {"agree": 28, "disagree": 0}, "mean_difference": 0.198, "mean_absolute_difference_as_percent_of_the_mean_size": 8.4, "mean_absolute_difference_in_changes_between_members_as_percent_of_their_mean_size": 5.4}, "r²SCAN-D4 against ωB97M-V": {"on_each_member's_sign": {"agree": 8, "disagree": 0}, "on_each_pair's_order": {"agree": 25, "disagree": 3}, "mean_difference": 0.54, "mean_absolute_difference_as_percent_of_the_mean_size": 23.0, "mean_absolute_difference_in_changes_between_members_as_percent_of_their_mean_size": 24.9}, "B2GP-PLYP-D3(BJ) against ωB97M-V": {"on_each_member's_sign": {"agree": 8, "disagree": 0}, "on_each_pair's_order": {"agree": 25, "disagree": 3}, "mean_difference": 0.689, "mean_absolute_difference_as_percent_of_the_mean_size": 29.3, "mean_absolute_difference_in_changes_between_members_as_percent_of_their_mean_size": 46.4}, "CCSD(T) against ωB97M-V": {"on_each_member's_sign": {"agree": 8, "disagree": 0}, "on_each_pair's_order": {"agree": 25, "disagree": 3}, "mean_difference": 0.449, "mean_absolute_difference_as_percent_of_the_mean_size": 19.1, "mean_absolute_difference_in_changes_between_members_as_percent_of_their_mean_size": 19.4}}}, {"quantity": "the threshold at 0 K of dissociative ionisation, in eV", "methods_and_checks": ["A threshold is the least energy that an electron has to bring for the parts at rest, with no barrier or resonance calculated, and a negative one means that the step gives out energy. Single points in PySCF, in a triple-zeta basis with diffuse functions (quadruple zeta for CCSD(T)), on ωB97X-D3(BJ) structures, with a shared spin–orbit shift and, unless the value is vertical, zero-point energy. A member may never have been made. Each ion has the lowest form that any start reached. Other isomers weren't searched for, and may lie lower. The check that follows covers only the members that are marked as within it. On 16 measured thresholds of dissociative ionisation (of halomethanes, three hydrides and three carbonyls), ωB97M-V is off by a mean of 0.25 eV (2.1%), which passes the limit of 3% that was set beforehand, as do its trends."], "members": [{"member": "e⁻ + CrO2Br2 → CrOBr2⁺ + O + 2 e⁻", "note": "ωB97M-V is 0.88 eV from CCSD(T) for this value, so the main value is unsure. CCSD(T) is unsure, since its triples move it by 1.44 eV for this value. Its own record has more doubts.", "ωB97M-V": 13.77, "PBE0-D3(BJ)": 13.73, "r²SCAN-D4": 14.36, "B2GP-PLYP-D3(BJ)": 16.64, "CCSD(T)": 14.65}, {"member": "e⁻ + MoO2Br2 → MoOBr2⁺ + O + 2 e⁻", "ωB97M-V": 14.85, "PBE0-D3(BJ)": 14.79, "r²SCAN-D4": 15.1, "B2GP-PLYP-D3(BJ)": 15.13, "CCSD(T)": 15.1}, {"member": "e⁻ + WO2Br2 → WOBr2⁺ + O + 2 e⁻", "ωB97M-V": 15.43, "PBE0-D3(BJ)": 15.36, "r²SCAN-D4": 15.62, "B2GP-PLYP-D3(BJ)": 15.63, "CCSD(T)": 15.54}, {"member": "e⁻ + RuO2Br2 → RuOBr2⁺ + O + 2 e⁻", "note": "In the reference determinant of B2GP-PLYP-D3(BJ), RuOBr2⁺ is a mixture of spins (⟨S²⟩ is 0.93, against 0.75 for a pure doublet), which makes B2GP-PLYP-D3(BJ) less sure.", "ωB97M-V": 13.14, "PBE0-D3(BJ)": 13.07, "r²SCAN-D4": 13.41, "B2GP-PLYP-D3(BJ)": 13.7, "CCSD(T)": 13.42}, {"member": "e⁻ + IrO2Br2 → IrOBr2⁺ + O + 2 e⁻", "note": "In the reference determinant of B2GP-PLYP-D3(BJ), IrO2Br2 is a mixture of spins (⟨S²⟩ is 0.98, against 0.75 for a pure doublet), which makes B2GP-PLYP-D3(BJ) less sure.", "ωB97M-V": 12.5, "PBE0-D3(BJ)": 12.49, "r²SCAN-D4": 12.8, "B2GP-PLYP-D3(BJ)": 12.22, "CCSD(T)": 12.49}, {"member": "e⁻ + SO2Br2 → SOBr2⁺ + O + 2 e⁻", "ωB97M-V": 14.17, "PBE0-D3(BJ)": 14.05, "r²SCAN-D4": 14.12, "B2GP-PLYP-D3(BJ)": 14.13, "CCSD(T)": 14.22}, {"member": "e⁻ + SeO2Br2 → SeOBr2⁺ + O + 2 e⁻", "note": "The methods disagree on the form of SeOBr2⁺: another is lower in PBE0-D3(BJ), r²SCAN-D4 and B2GP-PLYP-D3(BJ), by up to 0.41 eV.", "ωB97M-V": 12.5, "PBE0-D3(BJ)": 12.47, "r²SCAN-D4": 12.63, "B2GP-PLYP-D3(BJ)": 12.78, "CCSD(T)": 12.79}, {"member": "e⁻ + TeO2Br2 → TeOBr2⁺ + O + 2 e⁻", "note": "ωB97M-V is 0.42 eV from CCSD(T) for this value, so the main value is unsure.", "ωB97M-V": 11.86, "PBE0-D3(BJ)": 11.81, "r²SCAN-D4": 12.09, "B2GP-PLYP-D3(BJ)": 12.09, "CCSD(T)": 12.28}], "agreement": {"margin": 0.05, "all methods": {"on_each_member's_sign": {"agree": 8, "disagree": 0}, "on_each_pair's_order": {"agree": 24, "disagree": 4}}, "PBE0-D3(BJ) against ωB97M-V": {"on_each_member's_sign": {"agree": 8, "disagree": 0}, "on_each_pair's_order": {"agree": 27, "disagree": 0, "too_close_to_tell": 1}, "mean_difference": -0.0562, "mean_absolute_difference_as_percent_of_the_mean_size": 0.4, "mean_absolute_difference_in_changes_between_members_as_percent_of_their_mean_size": 2.5}, "r²SCAN-D4 against ωB97M-V": {"on_each_member's_sign": {"agree": 8, "disagree": 0}, "on_each_pair's_order": {"agree": 26, "disagree": 1, "too_close_to_tell": 1}, "mean_difference": 0.239, "mean_absolute_difference_as_percent_of_the_mean_size": 1.9, "mean_absolute_difference_in_changes_between_members_as_percent_of_their_mean_size": 13.2}, "B2GP-PLYP-D3(BJ) against ωB97M-V": {"on_each_member's_sign": {"agree": 8, "disagree": 0}, "on_each_pair's_order": {"agree": 24, "disagree": 3, "too_close_to_tell": 1}, "mean_difference": 0.513, "mean_absolute_difference_as_percent_of_the_mean_size": 4.4, "mean_absolute_difference_in_changes_between_members_as_percent_of_their_mean_size": 59.8}, "CCSD(T) against ωB97M-V": {"on_each_member's_sign": {"agree": 8, "disagree": 0}, "on_each_pair's_order": {"agree": 26, "disagree": 1, "too_close_to_tell": 1}, "mean_difference": 0.284, "mean_absolute_difference_as_percent_of_the_mean_size": 2.1, "mean_absolute_difference_in_changes_between_members_as_percent_of_their_mean_size": 20.4}}}, {"quantity": "the threshold at 0 K of dissociative attachment, with the electron on what remains, in eV", "methods_and_checks": ["A threshold is the least energy that an electron has to bring for the parts at rest, with no barrier or resonance calculated, and a negative one means that the step gives out energy. Single points in PySCF, in a triple-zeta basis with diffuse functions (quadruple zeta for CCSD(T)), on ωB97X-D3(BJ) structures, with a shared spin–orbit shift and, unless the value is vertical, zero-point energy. A member may never have been made. Each ion has the lowest form that any start reached. Other isomers weren't searched for, and may lie lower. Thresholds of attachment aren't checked against measurements."], "members": [{"member": "e⁻ + CrO2Br2 → CrOBr2⁻ + O", "note": "ωB97M-V is 1.42 eV from CCSD(T) for this value, so the main value is unsure. CCSD(T) is unsure, since its triples move it by 2.37 eV for this value. Its own record has more doubts.", "ωB97M-V": 0.23, "PBE0-D3(BJ)": 0.59, "r²SCAN-D4": 2.04, "B2GP-PLYP-D3(BJ)": 3.18, "CCSD(T)": 1.65}, {"member": "e⁻ + MoO2Br2 → MoOBr2⁻ + O", "note": "ωB97M-V is 0.50 eV from CCSD(T) for this value, so the main value is unsure. CCSD(T) is unsure, since its triples move it by 0.85 eV for this value.", "ωB97M-V": 3.4, "PBE0-D3(BJ)": 3.78, "r²SCAN-D4": 4.41, "B2GP-PLYP-D3(BJ)": 4.28, "CCSD(T)": 3.91}, {"member": "e⁻ + WO2Br2 → WOBr2⁻ + O", "ωB97M-V": 4.74, "PBE0-D3(BJ)": 4.99, "r²SCAN-D4": 5.45, "B2GP-PLYP-D3(BJ)": 5.3, "CCSD(T)": 4.97}, {"member": "e⁻ + RuO2Br2 → RuOBr2⁻ + O", "note": "ωB97M-V is 0.69 eV from CCSD(T) for this value, so the main value is unsure. CCSD(T) is unsure, since its triples move it by 1.09 eV for this value.", "ωB97M-V": 0.34, "PBE0-D3(BJ)": 0.73, "r²SCAN-D4": 1.53, "B2GP-PLYP-D3(BJ)": 1.51, "CCSD(T)": 1.03}, {"member": "e⁻ + IrO2Br2 → IrOBr2⁻ + O", "note": "ωB97M-V is 0.39 eV from CCSD(T) for this value, so the main value is unsure. CCSD(T) is unsure, since its triples move it by 0.87 eV for this value. Its own record has more doubts.", "ωB97M-V": 0.06, "PBE0-D3(BJ)": 0.41, "r²SCAN-D4": 1.05, "B2GP-PLYP-D3(BJ)": 0.46, "CCSD(T)": 0.45}, {"member": "e⁻ + SO2Br2 → SOBr2⁻ + O", "ωB97M-V": 1.26, "PBE0-D3(BJ)": 1.19, "r²SCAN-D4": 1.22, "B2GP-PLYP-D3(BJ)": 1.14, "CCSD(T)": 1.29}, {"member": "e⁻ + SeO2Br2 → SeOBr2⁻ + O", "ωB97M-V": -0.79, "PBE0-D3(BJ)": -0.77, "r²SCAN-D4": -0.67, "B2GP-PLYP-D3(BJ)": -0.72, "CCSD(T)": -0.54}, {"member": "e⁻ + TeO2Br2 → TeOBr2⁻ + O", "ωB97M-V": -0.91, "PBE0-D3(BJ)": -0.91, "r²SCAN-D4": -0.73, "B2GP-PLYP-D3(BJ)": -0.8, "CCSD(T)": -0.57}], "agreement": {"margin": 0.05, "all methods": {"on_each_member's_sign": {"agree": 8, "disagree": 0}, "on_each_pair's_order": {"agree": 24, "disagree": 3, "too_close_to_tell": 1}}, "PBE0-D3(BJ) against ωB97M-V": {"on_each_member's_sign": {"agree": 8, "disagree": 0}, "on_each_pair's_order": {"agree": 28, "disagree": 0}, "mean_difference": 0.21, "mean_absolute_difference_as_percent_of_the_mean_size": 15.5, "mean_absolute_difference_in_changes_between_members_as_percent_of_their_mean_size": 9.7}, "r²SCAN-D4 against ωB97M-V": {"on_each_member's_sign": {"agree": 8, "disagree": 0}, "on_each_pair's_order": {"agree": 25, "disagree": 3}, "mean_difference": 0.746, "mean_absolute_difference_as_percent_of_the_mean_size": 51.6, "mean_absolute_difference_in_changes_between_members_as_percent_of_their_mean_size": 32.8}, "B2GP-PLYP-D3(BJ) against ωB97M-V": {"on_each_member's_sign": {"agree": 8, "disagree": 0}, "on_each_pair's_order": {"agree": 25, "disagree": 3}, "mean_difference": 0.752, "mean_absolute_difference_as_percent_of_the_mean_size": 53.4, "mean_absolute_difference_in_changes_between_members_as_percent_of_their_mean_size": 45.9}, "CCSD(T) against ωB97M-V": {"on_each_member's_sign": {"agree": 8, "disagree": 0}, "on_each_pair's_order": {"agree": 25, "disagree": 2, "too_close_to_tell": 1}, "mean_difference": 0.482, "mean_absolute_difference_as_percent_of_the_mean_size": 32.9, "mean_absolute_difference_in_changes_between_members_as_percent_of_their_mean_size": 20.0}}}]}